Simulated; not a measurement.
{"material": "CaGe on GaAs(001)", "family": "metallic compounds on III–V and II–VI semiconductors", "design": {"semiconductor": "GaAs", "face": "(001)", "contact": "CaGe"}, "name": "CaGe on GaAs(001)", "semiconductor": "GaAs", "semiconductor_face": "(001)", "contact": "CaGe", "contact_structure": "CrB type", "contact_space_group": "Cmcm", "spin": "none, so any magnetic order is left out", "terminating_element": null, "segregated_element": null, "method": "Periodic cells of alternating semiconductor and contact, each with two interfaces and its own orientation of the contact, which takes the strain. The learned potential PET-MAD chose each cell's endings and arrangement. Our DFT code then relaxed all but the semiconductor's middle in r²SCAN (PAW, 480 eV). A barrier joins r²SCAN's Fermi level to the bulk's HSE06 band edges through the electrostatic potential in that middle, with spin–orbit coupling in the valence edge. It and the interface energy are means of the cell's two interfaces. The interface energy is against the bulk semiconductor and the strained contact, whose strain energy is the learned potential's, at the chemical potentials given, which are in the middle of any range that is left free, and against the pure element for any added atoms. That with no reservoir has each cell at the potentials that favour it least, of those that the two crystals allow. A relaxation has settled once its forces are under 0.12 eV/Å and the next step promises under 0.03 eV, or once they are under 0.35 eV/Å and two steps have gained under 0.03 eV.", "check_against_measurements": {"summary": "This method failed its comparison with measurements on such contacts. Against 47 published barriers of cleanly laid contacts on III–V crystals, nearly all pure metals and two on an antimony-covered face, it was 0.30 eV off (root mean square), and 0.19 eV too low on average. The difference between two contacts on one crystal was 0.22 eV off, which is worse than the 0.17 eV of predicting none, though the difference between two semiconductors under one metal did beat that. These compounds, the ordered alloys and interface energies are unchecked. So these values are this method's, and aren't known to be a real contact's.", "properties": {}}, "notes": ["arsenic's chemical potential is against its layers as r²SCAN relaxed them, which lie much further apart than in grey arsenic", "every interface is clean and at 0 K; the search lets the outer 3 to 4 Å of each crystal mix, which for a reactive metal can take up most or all of the contact, as that may be only 11 Å thick", "the search is short and can miss the lowest arrangement, and the barriers have no image lowering or band bending", "the k-mesh is shifted to leave out the zone's centre, so states at a band's very edge aren't sampled; a negative barrier means that the Fermi level lies in the band, and its size is rough", "VASP supplied the band edges' small steps from the k-mesh to the true extrema, and the spin–orbit shift"], "caution": "Some of these results are doubtful; see the notes after them.", "electron_barrier_eV": 0.33, "hole_barrier_eV": 0.89, "hse06_band_gap_eV": 1.23, "interface_energy_J_per_m2": -0.36, "interface_energy_with_no_reservoir_J_per_m2": 0.56, "values_are": "means over the cells", "cells_without_a_result": 0, "barrier_standard_error_eV": 0.19, "barrier_standard_error_is": "from these cells' scatter", "chemical_potentials_against_the_elements_eV": {"Ga": -0.45, "As": -0.45, "Ca": -0.76, "Ge": -0.76}, "cells": [{"contact_face": "(001)", "contact_strains_percent": [3.4, -5.1], "area_angstrom2": 48.2, "formula": "As27Ca16Ga24Ge10", "electron_barrier_eV": 0.65, "hole_barrier_eV": 0.58, "interface_energy_J_per_m2": -0.45, "rough_electron_barriers_at_the_semiconductors_upper_and_lower_faces_from_the_field_in_its_middle_eV": [1.34, -0.04], "k_mesh": [6, 4, 1], "largest_force_eV_per_angstrom": 0.044, "relaxation_settled": true, "thickest_mixed_layer_angstrom": 3.0, "contact_atoms": 26, "contact_atoms_over_3.6_angstrom_from_the_semiconductors": 14, "structure_from_the_learned_potential": {"lattice_angstrom": [[4.01, 4.01, 0.0], [-8.019, 4.01, 0.0], [-2.415, 2.03, 38.171]], "species": ["Ge", "Ca", "Ca", "Ge", "Ca", "Ca", "Ca", "As", "As", "As", "Ga", "Ga", "Ga", "As", "As", "As", "Ga", "Ga", "Ga", "As", "As", "As", "Ga", "Ga", "Ga", "As", "As", "As", "Ga", "Ga", "Ga", "As", "As", "As", "Ga", "Ga", "Ga", "As", "As", "As", "Ga", "Ga", "Ga", "As", "As", "As", "Ga", "Ga", "Ga", "As", "As", "As", "Ga", "Ga", "Ca", "As", "As", "Ga", "Ca", "Ca", "As", "Ca", "Ca", "Ge", "Ge", "Ca", "Ca", "Ge", "Ge", "Ge", "Ge", "Ca", "Ca", "Ca", "Ca", "Ge", "Ge"], "cartesian_positions_angstrom": [[-7.063, 4.031, -15.14], [-0.129, 2.889, -15.015], [-4.13, 5.158, -15.105], [-3.06, 2.202, -14.858], [2.222, 4.206, -12.669], [-6.036, 3.927, -12.363], [-2.084, 3.959, -12.215], [-4.048, 6.011, -11.584], [0.065, 2.079, -11.568], [-0.008, 5.951, -11.429], [2.003, 2.051, -9.99], [-1.989, 1.963, -9.918], [-1.983, 6.004, -9.885], [-6.03, 4.039, -8.548], [-2.018, 3.985, -8.509], [2.038, 3.995, -8.509], [0.005, 4.011, -7.1], [-4.029, 4.003, -7.098], [-8.002, 4.008, -7.076], [-4.007, 6.006, -5.684], [0.002, 2.008, -5.684], [-4.013, 2.001, -5.688], [-2.005, 2.005, -4.253], [-2.005, 6.015, -4.253], [-6.015, 6.015, -4.253], [-2.005, 4.01, -2.835], [-6.015, 4.01, -2.835], [2.005, 4.01, -2.835], [0.0, 0.0, -1.418], [0.0, 4.01, -1.418], [-4.01, 4.01, -1.418], [0.0, 2.005, 0.0], [0.0, 6.015, 0.0], [-4.01, 6.015, 0.0], [-2.005, 6.015, 1.418], [2.005, 2.005, 1.418], [-2.005, 2.005, 1.418], [-6.015, 4.01, 2.835], [2.005, 4.01, 2.835], [-2.005, 4.01, 2.835], [0.0, 4.01, 4.253], [-4.01, 4.01, 4.253], [0.0, 0.0, 4.253], [0.011, 6.009, 5.655], [-4.054, 6.038, 5.67], [0.02, 1.985, 5.676], [-2.03, 6.023, 7.034], [-1.99, 1.915, 7.09], [1.995, 2.096, 7.175], [-1.858, 3.985, 8.334], [-5.949, 4.013, 8.536], [1.809, 4.038, 8.677], [-3.738, 3.859, 9.785], [3.945, 4.0, 9.795], [-0.563, 4.678, 10.738], [-3.653, 5.966, 11.291], [-0.188, 1.772, 11.57], [-2.697, 2.968, 12.009], [-5.743, 3.99, 11.961], [2.219, 3.42, 12.673], [0.095, 5.553, 13.69], [-0.835, 2.421, 14.237], [-2.914, 5.404, 14.26], [-6.002, 4.867, 14.779], [1.65, 3.175, 15.929], [0.232, 0.374, 17.071], [-3.69, 2.292, 16.693], [-4.732, 5.416, 16.957], [-0.814, 3.461, 16.985], [-5.465, 3.996, 18.99], [-1.446, 2.032, 19.022], [-2.495, 5.075, 18.972], [1.478, 3.12, 19.085], [0.355, 0.385, 21.166], [-3.769, 2.421, 21.105], [-4.743, 5.446, 21.037], [-0.816, 3.46, 21.044]]}, "structure_relaxed_in_r2scan": {"lattice_angstrom": [[4.01, 4.01, 0.0], [-8.019, 4.01, 0.0], [-2.409, 2.038, 38.146]], "species": ["Ge", "Ca", "Ca", "Ge", "Ca", "Ca", "Ca", "As", "As", "As", "Ga", "Ga", "Ga", "As", "As", "As", "Ga", "Ga", "Ga", "As", "As", "As", "Ga", "Ga", "Ga", "As", "As", "As", "Ga", "Ga", "Ga", "As", "As", "As", "Ga", "Ga", "Ga", "As", "As", "As", "Ga", "Ga", "Ga", "As", "As", "As", "Ga", "Ga", "Ga", "As", "As", "As", "Ga", "Ga", "Ca", "As", "As", "Ga", "Ca", "Ca", "As", "Ca", "Ca", "Ge", "Ge", "Ca", "Ca", "Ge", "Ge", "Ge", "Ge", "Ca", "Ca", "Ca", "Ca", "Ge", "Ge"], "cartesian_positions_angstrom": [[-7.07, 4.018, -15.091], [-0.113, 2.872, -15.035], [-4.152, 5.157, -15.113], [-3.039, 2.193, -14.853], [2.253, 4.212, -12.7], [-6.038, 3.937, -12.338], [-2.09, 3.956, -12.226], [-4.045, 6.018, -11.541], [0.054, 2.092, -11.537], [-0.018, 5.953, -11.415], [1.997, 2.055, -9.976], [-2.002, 1.963, -9.912], [-1.978, 6.002, -9.868], [-6.035, 4.043, -8.542], [-2.025, 3.983, -8.505], [2.029, 3.996, -8.503], [-0.002, 4.01, -7.099], [-4.032, 4.005, -7.097], [-8.009, 4.009, -7.079], [-4.008, 6.009, -5.683], [0.001, 2.009, -5.682], [-4.014, 2.003, -5.686], [-2.005, 2.005, -4.253], [-2.005, 6.015, -4.253], [-6.015, 6.015, -4.253], [-2.005, 4.01, -2.835], [-6.015, 4.01, -2.835], [2.005, 4.01, -2.835], [0.0, 0.0, -1.418], [0.0, 4.01, -1.418], [-4.01, 4.01, -1.418], [0.0, 2.005, 0.0], [0.0, 6.015, 0.0], [-4.01, 6.015, 0.0], [-2.005, 6.015, 1.418], [2.005, 2.005, 1.418], [-2.005, 2.005, 1.418], [-6.015, 4.01, 2.835], [2.005, 4.01, 2.835], [-2.005, 4.01, 2.835], [0.0, 4.01, 4.253], [-4.01, 4.01, 4.253], [0.0, 0.0, 4.253], [0.01, 6.014, 5.646], [-4.053, 6.04, 5.663], [0.018, 1.99, 5.672], [-2.028, 6.021, 7.025], [-1.993, 1.918, 7.085], [1.996, 2.099, 7.169], [-1.849, 3.996, 8.318], [-5.948, 4.02, 8.513], [1.818, 4.045, 8.674], [-3.744, 3.859, 9.756], [3.965, 3.989, 9.781], [-0.554, 4.664, 10.72], [-3.629, 5.958, 11.282], [-0.166, 1.777, 11.567], [-2.733, 2.972, 12.0], [-5.76, 4.013, 11.935], [2.24, 3.435, 12.655], [0.109, 5.527, 13.719], [-0.842, 2.446, 14.214], [-2.911, 5.358, 14.2], [-5.973, 4.897, 14.773], [1.649, 3.17, 15.945], [0.241, 0.362, 17.068], [-3.66, 2.216, 16.694], [-4.719, 5.386, 16.96], [-0.824, 3.427, 17.007], [-5.449, 3.989, 19.011], [-1.437, 2.009, 19.03], [-2.493, 5.048, 18.968], [1.483, 3.101, 19.084], [0.345, 0.379, 21.15], [-3.746, 2.399, 21.054], [-4.764, 5.446, 21.061], [-0.815, 3.448, 21.039]]}}, {"contact_face": "(110)", "contact_strains_percent": [-3.1, -5.6], "area_angstrom2": 64.3, "formula": "As36Ca27Ga32Ge18", "electron_barrier_eV": -0.2, "hole_barrier_eV": 1.42, "interface_energy_J_per_m2": -0.48, "rough_electron_barriers_at_the_semiconductors_upper_and_lower_faces_from_the_field_in_its_middle_eV": [-0.06, -0.34], "k_mesh": [6, 2, 1], "largest_force_eV_per_angstrom": 0.061, "relaxation_settled": true, "thickest_mixed_layer_angstrom": 2.1, "contact_atoms": 45, "contact_atoms_over_3.6_angstrom_from_the_semiconductors": 30, "structure_from_the_learned_potential": {"lattice_angstrom": [[4.01, 4.01, 0.0], [-8.019, 8.019, 0.0], [3.386, -3.746, 40.849]], "species": ["Ge", "Ge", "Ge", "Ge", "Ge", "Ge", "Ca", "Ca", "Ca", "Ca", "Ca", "As", "As", "As", "As", "Ca", "Ca", "Ca", "Ga", "Ga", "Ga", "Ga", "As", "As", "As", "As", "Ga", "Ga", "Ga", "Ga", "As", "As", "As", "As", "Ga", "Ga", "Ga", "Ga", "As", "As", "As", "As", "Ga", "Ga", "Ga", "Ga", "As", "As", "As", "As", "Ga", "Ga", "Ga", "Ga", "As", "As", "As", "As", "Ga", "Ga", "Ga", "Ga", "As", "As", "As", "As", "Ga", "Ga", "Ga", "Ga", "As", "As", "As", "As", "Ga", "Ga", "Ca", "Ga", "Ca", "Ga", "As", "As", "As", "As", "Ca", "Ca", "Ca", "Ca", "Ca", "Ge", "Ge", "Ge", "Ge", "Ge", "Ge", "Ca", "Ca", "Ca", "Ca", "Ca", "Ca", "Ge", "Ge", "Ge", "Ge", "Ge", "Ge", "Ca", "Ca", "Ca", "Ca", "Ca", "Ca"], "cartesian_positions_angstrom": [[-1.769, 6.594, -16.763], [0.895, 3.95, -16.559], [-4.448, 9.296, -16.536], [-6.92, 9.556, -16.006], [-4.142, 6.806, -16.119], [-1.5, 4.252, -16.022], [0.488, 6.389, -14.82], [-2.109, 8.638, -14.611], [-4.963, 11.634, -14.486], [-5.479, 8.108, -13.915], [-0.194, 3.689, -13.061], [-1.952, 6.177, -12.552], [-5.918, 10.1, -12.029], [-2.106, 10.079, -12.066], [-2.106, 1.758, -12.417], [-3.846, 4.167, -11.545], [0.02, 0.336, -11.02], [-3.892, 7.806, -11.037], [-1.28, 5.922, -10.117], [-5.309, 10.056, -9.678], [1.239, 5.829, -10.0], [-2.69, 10.037, -9.639], [-2.028, 3.948, -8.754], [-1.984, 7.917, -8.581], [-5.995, 8.034, -8.42], [2.015, 4.035, -8.486], [-0.079, 3.988, -7.156], [-3.956, 4.02, -7.166], [-3.939, 7.945, -7.029], [-0.022, 0.078, -7.0], [-0.007, 2.064, -5.645], [-0.008, 6.014, -5.742], [-4.003, 5.954, -5.663], [-4.002, 10.018, -5.696], [-6.015, 6.015, -4.253], [2.005, 2.005, -4.253], [2.005, 6.015, -4.253], [-2.005, 6.015, -4.253], [-6.015, 8.019, -2.835], [2.005, 4.01, -2.835], [-2.005, 4.01, -2.835], [-2.005, 8.019, -2.835], [-4.01, 4.01, -1.418], [-4.01, 8.019, -1.418], [4.01, 4.01, -1.418], [0.0, 4.01, -1.418], [-4.01, 6.015, 0.0], [-4.01, 10.024, 0.0], [0.0, 2.005, 0.0], [0.0, 6.015, 0.0], [2.005, 6.015, 1.418], [-2.005, 6.015, 1.418], [-6.015, 6.015, 1.418], [2.005, 2.005, 1.418], [-2.005, 4.01, 2.835], [-2.005, 8.019, 2.835], [-6.015, 8.019, 2.835], [2.005, 4.01, 2.835], [4.01, 4.01, 4.253], [0.0, 4.01, 4.253], [0.0, 8.019, 4.253], [-4.01, 8.019, 4.253], [0.017, 1.998, 5.712], [-0.071, 6.009, 5.676], [-4.036, 6.015, 5.673], [-3.963, 10.034, 5.677], [-2.064, 2.031, 7.026], [-5.937, 9.946, 7.086], [-2.09, 6.14, 7.111], [-1.984, 10.009, 7.138], [1.929, 3.998, 8.47], [-2.214, 4.017, 8.596], [-1.815, 8.074, 8.597], [-5.88, 8.0, 8.63], [-0.213, 3.012, 9.516], [-0.024, 0.548, 9.706], [-0.377, 6.043, 10.017], [-3.689, 8.033, 10.122], [2.124, 2.173, 10.871], [-2.608, 3.974, 11.296], [-2.959, 6.372, 11.911], [-0.094, 3.789, 12.074], [-3.496, 9.602, 12.121], [-7.813, 8.05, 12.111], [-1.021, 8.48, 13.057], [1.956, 5.63, 13.148], [1.284, 2.316, 14.302], [-4.257, 7.812, 14.291], [-1.496, 5.141, 14.298], [0.555, 7.16, 15.47], [-2.136, 9.844, 15.642], [3.228, 4.447, 15.68], [-1.845, 7.446, 16.181], [0.824, 4.748, 16.189], [-4.514, 10.085, 16.279], [-6.456, 8.155, 17.531], [-1.119, 2.824, 17.456], [-3.776, 5.492, 17.458], [2.339, 3.608, 18.65], [-0.336, 6.275, 18.613], [-2.982, 8.935, 18.648], [0.396, 1.667, 19.892], [-2.272, 4.346, 19.887], [-4.915, 6.992, 19.915], [-3.309, 11.292, 20.521], [2.003, 5.96, 20.512], [-0.654, 8.605, 20.544], [-5.248, 9.346, 21.773], [0.064, 4.025, 21.784], [-2.589, 6.679, 21.847], [-0.458, 0.783, 22.882], [-3.161, 3.444, 22.98], [-5.824, 6.132, 22.956]]}, "structure_relaxed_in_r2scan": {"lattice_angstrom": [[4.01, 4.01, 0.0], [-8.019, 8.019, 0.0], [3.442, -3.723, 40.844]], "species": ["Ge", "Ge", "Ge", "Ge", "Ge", "Ge", "Ca", "Ca", "Ca", "Ca", "Ca", "As", "As", "As", "As", "Ca", "Ca", "Ca", "Ga", "Ga", "Ga", "Ga", "As", "As", "As", "As", "Ga", "Ga", "Ga", "Ga", "As", "As", "As", "As", "Ga", "Ga", "Ga", "Ga", "As", "As", "As", "As", "Ga", "Ga", "Ga", "Ga", "As", "As", "As", "As", "Ga", "Ga", "Ga", "Ga", "As", "As", "As", "As", "Ga", "Ga", "Ga", "Ga", "As", "As", "As", "As", "Ga", "Ga", "Ga", "Ga", "As", "As", "As", "As", "Ga", "Ga", "Ca", "Ga", "Ca", "Ga", "As", "As", "As", "As", "Ca", "Ca", "Ca", "Ca", "Ca", "Ge", "Ge", "Ge", "Ge", "Ge", "Ge", "Ca", "Ca", "Ca", "Ca", "Ca", "Ca", "Ge", "Ge", "Ge", "Ge", "Ge", "Ge", "Ca", "Ca", "Ca", "Ca", "Ca", "Ca"], "cartesian_positions_angstrom": [[-1.804, 6.598, -16.741], [0.852, 3.944, -16.559], [-4.498, 9.295, -16.532], [-6.966, 9.55, -15.999], [-4.184, 6.805, -16.095], [-1.549, 4.246, -16.0], [0.472, 6.376, -14.83], [-2.156, 8.665, -14.639], [-4.998, 11.654, -14.532], [-5.52, 8.124, -13.922], [-0.189, 3.649, -13.123], [-1.928, 6.152, -12.481], [-5.894, 10.105, -11.988], [-2.07, 10.07, -12.022], [-2.106, 1.734, -12.405], [-3.825, 4.157, -11.591], [0.045, 0.324, -11.039], [-3.887, 7.796, -11.03], [-1.261, 5.916, -10.078], [-5.299, 10.064, -9.648], [1.262, 5.833, -9.99], [-2.661, 10.028, -9.613], [-2.008, 3.938, -8.737], [-1.984, 7.903, -8.546], [-5.988, 8.04, -8.412], [2.025, 4.047, -8.459], [-0.069, 3.985, -7.149], [-3.946, 4.03, -7.171], [-3.935, 7.944, -7.033], [-0.011, 0.086, -7.004], [-0.001, 2.063, -5.63], [-0.002, 6.018, -5.727], [-4.005, 5.961, -5.65], [-4.002, 10.022, -5.689], [-6.015, 6.015, -4.253], [2.005, 2.005, -4.253], [2.005, 6.015, -4.253], [-2.005, 6.015, -4.253], [-6.015, 8.019, -2.835], [2.005, 4.01, -2.835], [-2.005, 4.01, -2.835], [-2.005, 8.019, -2.835], [-4.01, 4.01, -1.418], [-4.01, 8.019, -1.418], [4.01, 4.01, -1.418], [0.0, 4.01, -1.418], [-4.01, 6.015, 0.0], [-4.01, 10.024, 0.0], [0.0, 2.005, 0.0], [0.0, 6.015, 0.0], [2.005, 6.015, 1.418], [-2.005, 6.015, 1.418], [-6.015, 6.015, 1.418], [2.005, 2.005, 1.418], [-2.005, 4.01, 2.835], [-2.005, 8.019, 2.835], [-6.015, 8.019, 2.835], [2.005, 4.01, 2.835], [4.01, 4.01, 4.253], [0.0, 4.01, 4.253], [0.0, 8.019, 4.253], [-4.01, 8.019, 4.253], [0.016, 1.995, 5.69], [-0.069, 6.012, 5.648], [-4.029, 6.014, 5.66], [-3.965, 10.033, 5.659], [-2.067, 2.041, 7.025], [-5.94, 9.949, 7.086], [-2.071, 6.1, 7.109], [-1.986, 10.004, 7.124], [1.902, 4.006, 8.456], [-2.256, 4.005, 8.574], [-1.823, 8.064, 8.554], [-5.868, 7.989, 8.604], [-0.246, 3.009, 9.517], [-0.026, 0.528, 9.66], [-0.399, 6.062, 10.044], [-3.663, 8.045, 10.135], [2.132, 2.162, 10.871], [-2.596, 3.954, 11.336], [-2.933, 6.367, 11.907], [-0.103, 3.757, 12.07], [-3.452, 9.619, 12.107], [-7.818, 8.053, 12.066], [-1.017, 8.481, 13.106], [1.946, 5.592, 13.174], [1.243, 2.315, 14.353], [-4.255, 7.821, 14.288], [-1.505, 5.138, 14.307], [0.553, 7.161, 15.503], [-2.127, 9.856, 15.627], [3.227, 4.462, 15.693], [-1.843, 7.448, 16.197], [0.813, 4.756, 16.199], [-4.512, 10.088, 16.275], [-6.456, 8.159, 17.523], [-1.125, 2.82, 17.458], [-3.784, 5.492, 17.454], [2.348, 3.618, 18.643], [-0.336, 6.282, 18.627], [-2.975, 8.947, 18.644], [0.398, 1.672, 19.892], [-2.272, 4.351, 19.885], [-4.915, 6.999, 19.914], [-3.305, 11.303, 20.533], [2.004, 5.962, 20.523], [-0.653, 8.61, 20.56], [-5.248, 9.352, 21.786], [0.067, 4.025, 21.788], [-2.588, 6.684, 21.842], [-0.45, 0.801, 22.902], [-3.145, 3.463, 23.003], [-5.81, 6.152, 22.968]]}}, {"contact_face": "(110)", "contact_strains_percent": [2.8, 0.1], "area_angstrom2": 96.5, "formula": "As54Ca33Ga48Ge24", "electron_barrier_eV": 0.37, "hole_barrier_eV": 0.86, "interface_energy_J_per_m2": -0.22, "k_mesh": [4, 2, 1], "largest_force_eV_per_angstrom": 0.043, "relaxation_settled": true, "thickest_mixed_layer_angstrom": 0.3, "contact_atoms": 57, "contact_atoms_over_3.6_angstrom_from_the_semiconductors": 40, "structure_from_the_learned_potential": {"lattice_angstrom": [[8.019, 0.0, 0.0], [0.0, 12.029, 0.0], [-2.008, 0.263, 39.286]], "species": ["Ge", "Ge", "Ge", "Ge", "Ge", "Ge", "Ge", "Ge", "Ca", "Ca", "Ca", "Ca", "Ca", "Ca", "Ca", "Ca", "As", "As", "As", "As", "Ca", "As", "As", "Ga", "Ga", "Ga", "Ga", "Ga", "Ga", "As", "As", "As", "As", "As", "As", "Ga", "Ga", "Ga", "Ga", "Ga", "Ga", "As", "As", "As", "As", "As", "As", "Ga", "Ga", "Ga", "Ga", "Ga", "Ga", "As", "As", "As", "As", "As", "As", "Ga", "Ga", "Ga", "Ga", "Ga", "Ga", "As", "As", "As", "As", "As", "As", "Ga", "Ga", "Ga", "Ga", "Ga", "Ga", "As", "As", "As", "As", "As", "As", "Ga", "Ga", "Ga", "Ga", "Ga", "Ga", "As", "As", "As", "As", "As", "As", "Ga", "Ga", "Ga", "Ga", "Ga", "Ga", "As", "As", "As", "As", "As", "As", "Ga", "Ga", "Ga", "Ga", "Ga", "Ga", "As", "As", "As", "As", "As", "As", "Ca", "Ca", "Ca", "Ca", "Ca", "Ca", "Ca", "Ca", "Ge", "Ge", "Ge", "Ge", "Ge", "Ge", "Ge", "Ge", "Ca", "Ca", "Ca", "Ca", "Ca", "Ca", "Ca", "Ca", "Ge", "Ge", "Ge", "Ge", "Ge", "Ge", "Ge", "Ge", "Ca", "Ca", "Ca", "Ca", "Ca", "Ca", "Ca", "Ca"], "cartesian_positions_angstrom": [[6.015, 4.384, -16.021], [2.005, 4.366, -16.0], [6.014, 10.472, -15.717], [2.004, 10.534, -15.574], [8.022, 8.892, -15.304], [4.005, 8.891, -15.304], [4.035, 2.923, -15.234], [7.997, 2.923, -15.234], [4.014, 5.973, -14.575], [8.016, 5.973, -14.574], [4.163, 11.94, -13.827], [7.868, 11.937, -13.83], [2.005, 8.439, -12.774], [2.005, 3.696, -12.743], [6.014, 8.41, -12.699], [6.016, 3.71, -12.689], [4.013, 6.033, -11.722], [-0.0, 6.033, -11.722], [3.999, 1.971, -11.433], [0.008, 1.972, -11.431], [2.002, 12.021, -11.389], [4.001, 10.038, -11.376], [0.007, 10.036, -11.376], [2.007, 6.024, -10.17], [6.016, 6.017, -10.126], [6.013, 1.918, -9.964], [6.014, 10.095, -9.924], [2.004, 2.211, -9.784], [2.003, 9.81, -9.754], [6.017, 4.018, -8.629], [6.016, 7.995, -8.607], [6.016, 0.004, -8.468], [2.007, 4.183, -8.488], [2.008, 0.0, -8.454], [2.006, 7.837, -8.465], [7.97, 4.043, -7.119], [4.063, 4.043, -7.12], [7.969, 7.978, -7.103], [4.063, 7.978, -7.103], [8.012, 0.001, -7.056], [4.022, 0.001, -7.055], [4.012, 2.028, -5.689], [4.027, 6.007, -5.665], [4.012, 9.999, -5.688], [8.019, 2.027, -5.69], [8.003, 6.007, -5.665], [8.018, 9.999, -5.688], [6.015, 10.024, -4.253], [6.015, 2.005, -4.253], [6.015, 6.015, -4.253], [2.005, 10.024, -4.253], [2.005, 2.005, -4.253], [2.005, 6.015, -4.253], [6.015, 0.0, -2.835], [6.015, 4.01, -2.835], [6.015, 8.019, -2.835], [2.005, 12.029, -2.835], [2.005, 4.01, -2.835], [2.005, 8.019, -2.835], [0.0, 8.019, -1.418], [0.0, 0.0, -1.418], [0.0, 4.01, -1.418], [4.01, 8.019, -1.418], [4.01, 0.0, -1.418], [4.01, 4.01, -1.418], [0.0, 10.024, 0.0], [0.0, 2.005, 0.0], [0.0, 6.015, 0.0], [4.01, 10.024, 0.0], [4.01, 2.005, 0.0], [4.01, 6.015, 0.0], [2.005, 6.015, 1.418], [2.005, 10.024, 1.418], [2.005, 2.005, 1.418], [6.015, 6.015, 1.418], [6.015, 10.024, 1.418], [6.015, 2.005, 1.418], [2.005, 8.019, 2.835], [2.005, 12.029, 2.835], [2.005, 4.01, 2.835], [6.015, 8.019, 2.835], [6.015, 12.029, 2.835], [6.015, 4.01, 2.835], [4.01, 4.01, 4.253], [4.01, 8.019, 4.253], [4.01, 0.0, 4.253], [8.019, 4.01, 4.253], [8.019, 8.019, 4.253], [8.019, 0.0, 4.253], [4.008, 6.028, 5.672], [4.008, 10.026, 5.692], [4.008, 1.988, 5.671], [8.018, 6.028, 5.672], [8.018, 10.026, 5.692], [8.018, 1.988, 5.671], [6.012, 6.037, 7.084], [2.003, 6.037, 7.084], [6.012, 1.988, 7.082], [2.003, 1.988, 7.082], [6.013, 10.028, 7.114], [2.003, 10.028, 7.114], [6.013, 4.007, 8.439], [2.003, 4.007, 8.439], [6.013, 8.034, 8.548], [2.003, 8.034, 8.548], [6.012, 12.025, 8.558], [2.002, 12.024, 8.558], [4.008, 3.998, 9.83], [-0.002, 3.998, 9.83], [4.007, 8.011, 9.977], [-0.002, 8.011, 9.977], [4.006, 0.018, 9.987], [-0.003, 0.018, 9.987], [4.005, 5.921, 11.386], [8.015, 5.921, 11.387], [4.005, 2.11, 11.448], [8.015, 2.11, 11.448], [4.002, 10.014, 11.578], [8.012, 10.014, 11.577], [6.011, 0.251, 12.539], [2.001, 0.251, 12.539], [2.002, 7.646, 12.602], [6.012, 7.646, 12.603], [6.012, 4.047, 12.574], [2.002, 4.048, 12.574], [4.009, 10.065, 14.409], [-0.001, 10.066, 14.408], [4.012, 1.023, 15.008], [0.003, 1.023, 15.008], [4.01, 7.19, 15.125], [0.0, 7.192, 15.127], [6.014, 5.624, 15.418], [2.005, 5.624, 15.418], [6.014, 11.628, 15.838], [2.005, 11.628, 15.838], [6.015, 8.601, 16.99], [6.015, 2.684, 16.68], [2.004, 8.601, 16.99], [2.006, 2.684, 16.679], [4.01, 5.85, 17.918], [4.009, 11.927, 18.099], [-0.0, 5.848, 17.918], [-0.0, 11.927, 18.096], [4.009, 2.909, 19.13], [4.008, 8.956, 19.308], [-0.001, 2.91, 19.13], [-0.001, 8.961, 19.32], [6.019, 1.42, 19.869], [6.014, 7.359, 19.812], [1.998, 1.42, 19.869], [2.003, 7.358, 19.812], [6.018, 10.485, 21.154], [6.016, 4.409, 20.969], [1.995, 10.485, 21.154], [1.999, 4.41, 20.969], [4.009, 7.726, 22.114], [4.008, 1.664, 22.212], [-0.002, 7.712, 22.118], [-0.002, 1.657, 22.259]]}, "structure_relaxed_in_r2scan": {"lattice_angstrom": [[8.019, 0.0, 0.0], [0.0, 12.029, 0.0], [-2.006, 0.278, 39.28]], "species": ["Ge", "Ge", "Ge", "Ge", "Ge", "Ge", "Ge", "Ge", "Ca", "Ca", "Ca", "Ca", "Ca", "Ca", "Ca", "Ca", "As", "As", "As", "As", "Ca", "As", "As", "Ga", "Ga", "Ga", "Ga", "Ga", "Ga", "As", "As", "As", "As", "As", "As", "Ga", "Ga", "Ga", "Ga", "Ga", "Ga", "As", "As", "As", "As", "As", "As", "Ga", "Ga", "Ga", "Ga", "Ga", "Ga", "As", "As", "As", "As", "As", "As", "Ga", "Ga", "Ga", "Ga", "Ga", "Ga", "As", "As", "As", "As", "As", "As", "Ga", "Ga", "Ga", "Ga", "Ga", "Ga", "As", "As", "As", "As", "As", "As", "Ga", "Ga", "Ga", "Ga", "Ga", "Ga", "As", "As", "As", "As", "As", "As", "Ga", "Ga", "Ga", "Ga", "Ga", "Ga", "As", "As", "As", "As", "As", "As", "Ga", "Ga", "Ga", "Ga", "Ga", "Ga", "As", "As", "As", "As", "As", "As", "Ca", "Ca", "Ca", "Ca", "Ca", "Ca", "Ca", "Ca", "Ge", "Ge", "Ge", "Ge", "Ge", "Ge", "Ge", "Ge", "Ca", "Ca", "Ca", "Ca", "Ca", "Ca", "Ca", "Ca", "Ge", "Ge", "Ge", "Ge", "Ge", "Ge", "Ge", "Ge", "Ca", "Ca", "Ca", "Ca", "Ca", "Ca", "Ca", "Ca"], "cartesian_positions_angstrom": [[6.015, 4.384, -15.999], [2.005, 4.352, -15.97], [6.014, 10.472, -15.717], [2.005, 10.515, -15.594], [8.026, 8.875, -15.269], [4.002, 8.875, -15.269], [4.039, 2.902, -15.234], [7.99, 2.902, -15.234], [4.01, 5.983, -14.569], [8.019, 5.983, -14.568], [4.15, 11.948, -13.862], [7.879, 11.948, -13.862], [2.005, 8.466, -12.8], [2.005, 3.676, -12.772], [6.014, 8.42, -12.74], [6.015, 3.706, -12.712], [4.01, 6.041, -11.687], [-0.001, 6.041, -11.687], [3.991, 2.0, -11.391], [0.018, 2.0, -11.392], [2.004, 12.032, -11.432], [4.002, 10.048, -11.351], [0.007, 10.047, -11.351], [2.005, 6.019, -10.169], [6.015, 6.018, -10.129], [6.014, 1.923, -9.958], [6.014, 10.099, -9.921], [2.004, 2.212, -9.771], [2.005, 9.82, -9.758], [6.015, 4.023, -8.616], [6.015, 7.996, -8.6], [6.015, 0.006, -8.457], [2.005, 4.184, -8.467], [2.005, 0.0, -8.461], [2.005, 7.845, -8.462], [7.969, 4.043, -7.119], [4.061, 4.043, -7.119], [7.971, 7.981, -7.11], [4.059, 7.981, -7.11], [8.017, 0.001, -7.065], [4.013, 0.001, -7.064], [4.01, 2.028, -5.681], [4.026, 6.01, -5.658], [4.011, 10.001, -5.68], [8.019, 2.028, -5.681], [8.003, 6.01, -5.658], [8.019, 10.001, -5.68], [6.015, 10.024, -4.253], [6.015, 2.005, -4.253], [6.015, 6.015, -4.253], [2.005, 10.024, -4.253], [2.005, 2.005, -4.253], [2.005, 6.015, -4.253], [6.015, 0.0, -2.835], [6.015, 4.01, -2.835], [6.015, 8.019, -2.835], [2.005, 12.029, -2.835], [2.005, 4.01, -2.835], [2.005, 8.019, -2.835], [0.0, 8.019, -1.418], [0.0, 0.0, -1.418], [0.0, 4.01, -1.418], [4.01, 8.019, -1.418], [4.01, 0.0, -1.418], [4.01, 4.01, -1.418], [0.0, 10.024, 0.0], [0.0, 2.005, 0.0], [0.0, 6.015, 0.0], [4.01, 10.024, 0.0], [4.01, 2.005, 0.0], [4.01, 6.015, 0.0], [2.005, 6.015, 1.418], [2.005, 10.024, 1.418], [2.005, 2.005, 1.418], [6.015, 6.015, 1.418], [6.015, 10.024, 1.418], [6.015, 2.005, 1.418], [2.005, 8.019, 2.835], [2.005, 12.029, 2.835], [2.005, 4.01, 2.835], [6.015, 8.019, 2.835], [6.015, 12.029, 2.835], [6.015, 4.01, 2.835], [4.01, 4.01, 4.253], [4.01, 8.019, 4.253], [4.01, 0.0, 4.253], [8.019, 4.01, 4.253], [8.019, 8.019, 4.253], [8.019, 0.0, 4.253], [4.009, 6.029, 5.665], [4.009, 10.027, 5.684], [4.009, 1.991, 5.663], [8.019, 6.029, 5.665], [8.018, 10.027, 5.684], [8.018, 1.991, 5.663], [6.014, 6.039, 7.086], [2.004, 6.039, 7.085], [6.014, 1.987, 7.08], [2.004, 1.987, 7.08], [6.014, 10.029, 7.117], [2.004, 10.029, 7.117], [6.013, 4.009, 8.429], [2.003, 4.009, 8.429], [6.013, 8.032, 8.544], [2.003, 8.032, 8.544], [6.013, 12.03, 8.548], [2.003, 12.03, 8.548], [4.008, 3.989, 9.819], [-0.002, 3.989, 9.82], [4.008, 8.014, 9.977], [-0.002, 8.014, 9.977], [4.008, 0.013, 9.983], [-0.002, 0.013, 9.983], [4.008, 5.915, 11.365], [8.017, 5.915, 11.365], [4.008, 2.105, 11.419], [8.017, 2.105, 11.419], [4.008, 10.02, 11.557], [8.018, 10.02, 11.557], [6.012, 0.255, 12.57], [2.003, 0.256, 12.57], [2.003, 7.615, 12.628], [6.013, 7.615, 12.628], [6.012, 4.045, 12.581], [2.003, 4.045, 12.581], [4.008, 10.048, 14.404], [-0.002, 10.048, 14.403], [4.009, 0.994, 14.996], [-0.001, 0.994, 14.996], [4.009, 7.204, 15.112], [-0.001, 7.206, 15.113], [6.013, 5.64, 15.433], [2.004, 5.64, 15.434], [6.014, 11.621, 15.878], [2.004, 11.621, 15.878], [6.015, 8.621, 17.004], [6.014, 2.683, 16.686], [2.003, 8.621, 17.004], [2.004, 2.683, 16.686], [4.009, 5.848, 17.918], [4.009, 11.903, 18.122], [-0.001, 5.846, 17.918], [-0.001, 11.902, 18.12], [4.009, 2.921, 19.14], [4.009, 8.939, 19.304], [-0.001, 2.921, 19.139], [-0.001, 8.942, 19.313], [6.018, 1.427, 19.862], [6.015, 7.36, 19.841], [1.999, 1.427, 19.862], [2.002, 7.36, 19.841], [6.019, 10.497, 21.168], [6.017, 4.433, 20.973], [1.998, 10.497, 21.168], [2.001, 4.433, 20.973], [4.008, 7.714, 22.158], [4.009, 1.637, 22.232], [-0.001, 7.699, 22.156], [-0.001, 1.632, 22.276]]}}, {"contact_face": "(110)", "contact_strains_percent": [6.2, -3.1], "area_angstrom2": 96.5, "formula": "As53Ca34Ga48Ge24", "electron_barrier_eV": 0.5, "hole_barrier_eV": 0.72, "interface_energy_J_per_m2": -0.27, "rough_electron_barriers_at_the_semiconductors_upper_and_lower_faces_from_the_field_in_its_middle_eV": [0.29, 0.72], "k_mesh": [6, 2, 1], "largest_force_eV_per_angstrom": 0.099, "relaxation_settled": true, "thickest_mixed_layer_angstrom": 2.3, "contact_atoms": 58, "contact_atoms_over_3.6_angstrom_from_the_semiconductors": 38, "structure_from_the_learned_potential": {"lattice_angstrom": [[4.01, 4.01, 0.0], [-12.029, 12.029, 0.0], [-1.317, 1.815, 39.301]], "species": ["Ge", "Ge", "Ge", "Ge", "Ge", "Ge", "Ge", "Ge", "Ca", "Ca", "Ca", "Ca", "Ga", "Ca", "Ca", "As", "Ca", "As", "As", "As", "As", "Ca", "Ca", "Ga", "Ga", "Ga", "Ga", "Ga", "As", "As", "As", "As", "As", "As", "Ga", "Ga", "Ga", "Ga", "Ga", "Ga", "As", "As", "As", "As", "As", "As", "Ga", "Ga", "Ga", "Ga", "Ga", "Ga", "As", "As", "As", "As", "As", "As", "Ga", "Ga", "Ga", "Ga", "Ga", "Ga", "As", "As", "As", "As", "As", "As", "Ga", "Ga", "Ga", "Ga", "Ga", "Ga", "As", "As", "As", "As", "As", "As", "Ga", "Ga", "Ga", "Ga", "Ga", "Ga", "As", "As", "As", "As", "As", "As", "Ga", "Ga", "Ga", "Ga", "Ga", "Ga", "As", "As", "As", "As", "As", "As", "Ca", "Ga", "Ga", "Ga", "Ga", "Ga", "Ga", "As", "As", "As", "As", "As", "As", "Ca", "Ca", "Ca", "Ca", "Ca", "Ca", "Ca", "Ca", "Ge", "Ge", "Ge", "Ge", "Ge", "Ge", "Ge", "Ge", "Ca", "Ca", "Ca", "Ca", "Ca", "Ca", "Ca", "Ca", "Ge", "Ge", "Ge", "Ge", "Ge", "Ge", "Ge", "Ge", "Ca", "Ca", "Ca", "Ca", "Ca", "Ca", "Ca", "Ca"], "cartesian_positions_angstrom": [[-7.407, 8.072, -15.716], [-10.426, 10.932, -15.706], [-4.351, 4.95, -15.718], [-1.365, 2.016, -15.672], [3.022, 3.456, -15.162], [0.149, 6.475, -15.137], [-5.923, 12.456, -15.163], [-2.871, 9.555, -15.052], [-4.881, 7.623, -13.981], [-10.816, 13.228, -13.932], [-7.934, 10.686, -13.86], [-1.424, 3.994, -13.202], [-6.375, 13.585, -12.711], [-1.173, 8.25, -12.651], [-4.119, 11.198, -12.585], [-3.052, 6.107, -12.308], [2.324, 3.877, -12.111], [-6.24, 9.368, -11.932], [-8.593, 13.039, -11.97], [0.377, 6.042, -11.581], [0.106, 2.005, -11.413], [-4.368, 7.562, -10.435], [-8.472, 10.454, -10.294], [-1.635, 5.965, -10.195], [-1.864, 2.087, -9.932], [-2.775, 10.042, -9.944], [-10.019, 13.776, -9.887], [-5.34, 10.084, -9.581], [-6.039, 12.213, -8.668], [-2.029, 7.977, -8.606], [2.12, 3.966, -8.607], [-1.944, 4.086, -8.579], [-10.056, 11.877, -8.443], [-6.163, 7.997, -8.348], [0.075, 4.004, -7.17], [-3.995, 4.007, -7.164], [-8.019, 12.101, -7.117], [4.015, 4.026, -7.055], [-4.027, 7.938, -7.05], [-4.203, 12.064, -7.014], [-8.024, 10.079, -5.66], [-8.011, 14.053, -5.649], [-4.011, 5.949, -5.656], [-4.021, 10.0, -5.682], [0.0, 2.036, -5.68], [0.016, 6.007, -5.724], [-6.015, 6.015, -4.253], [-6.015, 10.024, -4.253], [-2.005, 2.005, -4.253], [-2.005, 6.015, -4.253], [-10.024, 10.024, -4.253], [-10.024, 14.034, -4.253], [-6.015, 8.019, -2.835], [-6.015, 12.029, -2.835], [-2.005, 4.01, -2.835], [-2.005, 8.019, -2.835], [-10.024, 12.029, -2.835], [2.005, 4.01, -2.835], [-4.01, 4.01, -1.418], [-4.01, 8.019, -1.418], [0.0, 0.0, -1.418], [0.0, 4.01, -1.418], [-8.019, 8.019, -1.418], [-8.019, 12.029, -1.418], [-4.01, 6.015, 0.0], [-4.01, 10.024, 0.0], [0.0, 2.005, 0.0], [0.0, 6.015, 0.0], [-8.019, 10.024, 0.0], [-8.019, 14.034, 0.0], [-2.005, 2.005, 1.418], [-2.005, 6.015, 1.418], [-10.024, 10.024, 1.418], [2.005, 2.005, 1.418], [-6.015, 6.015, 1.418], [-6.015, 10.024, 1.418], [-2.005, 4.01, 2.835], [-2.005, 8.019, 2.835], [-10.024, 12.029, 2.835], [2.005, 4.01, 2.835], [-6.015, 8.019, 2.835], [-6.015, 12.029, 2.835], [0.0, 0.0, 4.253], [0.0, 4.01, 4.253], [-8.019, 8.019, 4.253], [-8.019, 12.029, 4.253], [-4.01, 4.01, 4.253], [-4.01, 8.019, 4.253], [-0.034, 2.002, 5.676], [-0.022, 5.99, 5.675], [-7.993, 10.039, 5.678], [-7.999, 14.055, 5.681], [-4.004, 6.01, 5.66], [-3.98, 10.014, 5.709], [-6.01, 9.994, 7.1], [1.987, 2.061, 7.048], [-9.98, 10.141, 7.084], [-1.935, 9.892, 7.119], [-2.028, 5.982, 7.1], [1.959, 5.964, 7.114], [-5.946, 12.153, 8.493], [-2.156, 3.939, 8.516], [-9.935, 12.178, 8.519], [-2.132, 7.897, 8.565], [1.948, 3.965, 8.574], [-6.057, 7.936, 8.637], [-3.973, 9.699, 9.745], [0.064, 0.083, 9.885], [-7.847, 12.476, 9.931], [-0.164, 7.698, 9.966], [-0.227, 3.892, 9.934], [-8.056, 8.682, 9.982], [-5.196, 7.447, 11.214], [-7.704, 10.571, 11.339], [-0.26, 5.753, 11.492], [-0.169, 1.876, 11.549], [-7.664, 14.388, 11.604], [-4.526, 5.171, 11.892], [-3.64, 11.346, 12.073], [1.756, 3.828, 12.112], [-9.506, 12.475, 12.489], [-2.506, 7.094, 12.774], [-5.698, 9.684, 13.101], [-2.381, 3.544, 13.119], [-9.212, 9.325, 13.656], [-5.993, 6.356, 14.183], [-0.061, 0.563, 14.308], [1.949, 2.552, 15.182], [-7.052, 11.425, 15.264], [-3.998, 8.401, 15.317], [-1.049, 5.544, 15.264], [-9.577, 11.875, 15.652], [-3.514, 5.88, 15.874], [-0.642, 3.035, 15.781], [-6.633, 8.908, 15.917], [-1.495, 7.953, 17.098], [-4.576, 10.945, 17.106], [-7.569, 13.938, 17.022], [1.414, 5.034, 17.026], [-4.89, 7.61, 18.203], [-7.911, 10.61, 18.165], [1.1, 1.638, 18.068], [-1.88, 4.617, 18.207], [-2.853, 9.647, 19.455], [-5.872, 12.659, 19.416], [3.158, 3.668, 19.387], [0.154, 6.65, 19.45], [-2.4, 7.114, 20.045], [-5.4, 10.101, 20.057], [-8.449, 13.121, 19.953], [0.602, 4.081, 19.971], [-4.358, 5.141, 21.245], [-7.38, 8.131, 21.29], [-10.399, 11.15, 21.217], [-1.388, 2.124, 21.276], [-3.691, 8.763, 22.443], [-6.718, 11.817, 22.339], [2.267, 2.773, 22.297], [-0.732, 5.79, 22.401]]}, "structure_relaxed_in_r2scan": {"lattice_angstrom": [[4.01, 4.01, 0.0], [-12.029, 12.029, 0.0], [-1.261, 1.834, 39.338]], "species": ["Ge", "Ge", "Ge", "Ge", "Ge", "Ge", "Ge", "Ge", "Ca", "Ca", "Ca", "Ca", "Ga", "Ca", "Ca", "As", "Ca", "As", "As", "As", "As", "Ca", "Ca", "Ga", "Ga", "Ga", "Ga", "Ga", "As", "As", "As", "As", "As", "As", "Ga", "Ga", "Ga", "Ga", "Ga", "Ga", "As", "As", "As", "As", "As", "As", "Ga", "Ga", "Ga", "Ga", "Ga", "Ga", "As", "As", "As", "As", "As", "As", "Ga", "Ga", "Ga", "Ga", "Ga", "Ga", "As", "As", "As", "As", "As", "As", "Ga", "Ga", "Ga", "Ga", "Ga", "Ga", "As", "As", "As", "As", "As", "As", "Ga", "Ga", "Ga", "Ga", "Ga", "Ga", "As", "As", "As", "As", "As", "As", "Ga", "Ga", "Ga", "Ga", "Ga", "Ga", "As", "As", "As", "As", "As", "As", "Ca", "Ga", "Ga", "Ga", "Ga", "Ga", "Ga", "As", "As", "As", "As", "As", "As", "Ca", "Ca", "Ca", "Ca", "Ca", "Ca", "Ca", "Ca", "Ge", "Ge", "Ge", "Ge", "Ge", "Ge", "Ge", "Ge", "Ca", "Ca", "Ca", "Ca", "Ca", "Ca", "Ca", "Ca", "Ge", "Ge", "Ge", "Ge", "Ge", "Ge", "Ge", "Ge", "Ca", "Ca", "Ca", "Ca", "Ca", "Ca", "Ca", "Ca"], "cartesian_positions_angstrom": [[-7.427, 8.078, -15.752], [-10.452, 10.961, -15.76], [-4.409, 5.028, -15.795], [-1.352, 2.033, -15.728], [3.013, 3.492, -15.127], [0.154, 6.547, -15.184], [-5.949, 12.515, -15.131], [-2.86, 9.58, -15.102], [-4.85, 7.658, -13.98], [-10.819, 13.251, -13.923], [-7.948, 10.692, -13.816], [-1.398, 3.983, -13.152], [-6.343, 13.444, -12.542], [-1.133, 8.235, -12.64], [-4.044, 11.208, -12.548], [-3.041, 6.12, -12.335], [2.368, 3.852, -12.008], [-6.187, 9.416, -11.954], [-8.628, 13.034, -11.963], [0.38, 6.013, -11.521], [0.1, 2.019, -11.382], [-4.349, 7.583, -10.46], [-8.422, 10.456, -10.245], [-1.651, 5.972, -10.179], [-1.869, 2.102, -9.885], [-2.764, 10.055, -9.938], [-10.025, 13.759, -9.859], [-5.317, 10.091, -9.533], [-6.05, 12.231, -8.655], [-2.041, 7.992, -8.587], [2.122, 3.964, -8.597], [-1.954, 4.103, -8.551], [-10.068, 11.863, -8.431], [-6.162, 7.992, -8.34], [0.074, 4.012, -7.16], [-4.001, 4.008, -7.148], [-8.027, 12.092, -7.114], [4.012, 4.018, -7.042], [-4.034, 7.925, -7.047], [-4.203, 12.057, -7.013], [-8.024, 10.077, -5.654], [-8.016, 14.046, -5.64], [-4.014, 5.949, -5.643], [-4.022, 9.995, -5.676], [-0.0, 2.037, -5.675], [0.017, 6.01, -5.71], [-6.015, 6.015, -4.253], [-6.015, 10.024, -4.253], [-2.005, 2.005, -4.253], [-2.005, 6.015, -4.253], [-10.024, 10.024, -4.253], [-10.024, 14.034, -4.253], [-6.015, 8.019, -2.835], [-6.015, 12.029, -2.835], [-2.005, 4.01, -2.835], [-2.005, 8.019, -2.835], [-10.024, 12.029, -2.835], [2.005, 4.01, -2.835], [-4.01, 4.01, -1.418], [-4.01, 8.019, -1.418], [0.0, 0.0, -1.418], [0.0, 4.01, -1.418], [-8.019, 8.019, -1.418], [-8.019, 12.029, -1.418], [-4.01, 6.015, 0.0], [-4.01, 10.024, 0.0], [0.0, 2.005, 0.0], [0.0, 6.015, 0.0], [-8.019, 10.024, 0.0], [-8.019, 14.034, 0.0], [-2.005, 2.005, 1.418], [-2.005, 6.015, 1.418], [-10.024, 10.024, 1.418], [2.005, 2.005, 1.418], [-6.015, 6.015, 1.418], [-6.015, 10.024, 1.418], [-2.005, 4.01, 2.835], [-2.005, 8.019, 2.835], [-10.024, 12.029, 2.835], [2.005, 4.01, 2.835], [-6.015, 8.019, 2.835], [-6.015, 12.029, 2.835], [0.0, 0.0, 4.253], [0.0, 4.01, 4.253], [-8.019, 8.019, 4.253], [-8.019, 12.029, 4.253], [-4.01, 4.01, 4.253], [-4.01, 8.019, 4.253], [-0.038, 2.003, 5.675], [-0.028, 5.991, 5.673], [-7.988, 10.04, 5.667], [-7.996, 14.057, 5.675], [-4.013, 6.009, 5.663], [-3.985, 10.013, 5.7], [-6.01, 9.978, 7.097], [1.992, 2.052, 7.039], [-9.97, 10.123, 7.071], [-1.955, 9.89, 7.116], [-2.035, 5.99, 7.095], [1.952, 5.964, 7.109], [-5.944, 12.131, 8.478], [-2.176, 3.947, 8.504], [-9.926, 12.16, 8.503], [-2.147, 7.898, 8.568], [1.955, 3.959, 8.571], [-6.072, 7.922, 8.61], [-4.027, 9.698, 9.738], [0.091, 0.074, 9.864], [-7.846, 12.466, 9.904], [-0.179, 7.705, 9.96], [-0.232, 3.9, 9.883], [-8.056, 8.676, 9.976], [-5.182, 7.43, 11.194], [-7.699, 10.569, 11.317], [-0.236, 5.745, 11.453], [-0.142, 1.87, 11.511], [-7.624, 14.376, 11.564], [-4.514, 5.15, 11.921], [-3.646, 11.322, 12.07], [1.798, 3.818, 11.984], [-9.471, 12.484, 12.503], [-2.493, 7.07, 12.759], [-5.714, 9.656, 13.091], [-2.266, 3.558, 12.986], [-9.256, 9.301, 13.588], [-6.004, 6.322, 14.176], [-0.091, 0.507, 14.275], [1.906, 2.529, 15.136], [-7.078, 11.406, 15.246], [-4.032, 8.387, 15.332], [-1.134, 5.507, 15.265], [-9.601, 11.9, 15.664], [-3.593, 5.932, 15.994], [-0.637, 2.988, 15.804], [-6.612, 8.888, 15.922], [-1.52, 7.929, 17.1], [-4.596, 10.948, 17.086], [-7.574, 13.928, 17.007], [1.374, 5.031, 16.993], [-4.912, 7.612, 18.239], [-7.911, 10.623, 18.157], [1.091, 1.648, 18.075], [-1.887, 4.616, 18.201], [-2.883, 9.648, 19.456], [-5.891, 12.657, 19.41], [3.137, 3.665, 19.367], [0.131, 6.632, 19.431], [-2.358, 7.159, 20.08], [-5.387, 10.142, 20.066], [-8.422, 13.173, 19.974], [0.634, 4.124, 20.009], [-4.338, 5.165, 21.254], [-7.369, 8.165, 21.29], [-10.392, 11.177, 21.243], [-1.365, 2.151, 21.306], [-3.636, 8.792, 22.47], [-6.696, 11.866, 22.387], [2.293, 2.817, 22.35], [-0.694, 5.856, 22.438]]}}], "notes_on_the_results": {"notes": ["in cells 1, 2, 3 and 4 the two interfaces together are rich in the semiconductor's anions, as the search could choose among a face's endings and add atoms; a real contact with fewer to draw on could have another barrier", "at electron barriers under 0.23 eV the Fermi level is inside r²SCAN's own conduction band, whose electrons may hold the barrier up", "at hole barriers under 0.05 eV the Fermi level is inside r²SCAN's own valence band, whose holes may hold the barrier up", "in 3 of its 4 cells the two crystals have mixed, so the interface isn't abrupt: the barrier there is that of the mixed layer found, and not of the contact's own crystal and face, and the interface energy includes the heat of that reaction, as far as this thin cell and short search let it go", "the search could add or remove atoms at the chemical potentials given, as if from a reservoir, and the interface energy includes what that gained; had the two crystals been their only source, with pure elements left over, the same cells would give 0.56 J/m², or less if those elements reacted in turn", "the calculated gap is 0.2 to 0.4 eV narrower than the measured one"]}, "run_times": ["structure search with the learned potential PET-MAD, 5 runs (77 to 159 atoms): 448 to 805 s each on 16 vCPUs (AMD EPYC, Intel Xeon).", "r²SCAN relaxation in our DFT code, 4 runs (77 to 159 atoms): 109 to 370 s each on 16 vCPUs (AMD EPYC, Intel Xeon).", "r²SCAN single point in our DFT code (77 atoms): 448 s on 16 vCPUs (AMD EPYC).", "r²SCAN single point in our DFT code (113 atoms): 150 s on 16 vCPUs (AMD EPYC).", "r²SCAN single point in our DFT code, 2 runs (159 atoms): 133 to 214 s each on 60 vCPUs (AMD EPYC, Intel Xeon)."]}